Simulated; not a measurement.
{"formula": "K2DyBiTe4", "space_group": "P2/m", "property": "orbital make-up of the electronic states", "method": {"name": "r²SCAN+rVV10, with Löwdin's projections of the states", "program": "our DFT code", "known_error": "In our tests on 61 crystals, our DFT code and VASP agreed within 0.05 eV on a centre and 1 point on a share nine times in ten, but another choice of orbitals often changes a share by 10 to 60% of itself, and typically moves a centre by 0.1 eV, or by 0.3 for an early metal's d and 0.7 for a metal's p."}, "notes": ["Our DFT code projects the states on free atoms' orbitals, made orthogonal by Löwdin's method, and our own script averages over energy, so counts and shares are approximate.", "A shell's centre is the mean energy of the middle 80% of its filled states, over all its element's atoms, and its marks are the means around their 10% and 90% points. Its count includes its share of the bonds, so a formally empty shell has one too.", "Energies are from the valence-band top, and states are counted down to −17 eV. A shell may have gaps between its marks, so its centre is a mean and needn't be a level. Weight in a distant band can pull a mark far out, and the centre too.", "The shares of the highest filled and the lowest empty state are means over any states that are degenerate with them. Those within 0.3 eV can differ, since a flatter band nearby can outweigh that state.", "The rest of the states lies in shells that aren't named, such as most elements' outer s, or in no orbital, as between the atoms. Most metals' empty p shells aren't projected on, so their neighbours' counts and shares take in part of that weight.", "The d shell of Dy is wide enough to take in part of the neighbours' states, so its weight in the filled states can be too high.", "These states are calculated without spin–orbit coupling, which would split Bi 6p and Te 5p.", "The remaining notes are on the crystal's structure and ground state.", "Dy is calculated as trivalent, with its 4f electrons held in the core, so their moment and levels are left out. Its PAW file is pslibrary's, regenerated with an added f projector that was set by agreement with VASP.", "Without spin–orbit coupling, the gap in r²SCAN+rVV10 of a compound of Pb, Bi or Po can be far wider than the real one, as it is in PbTe and Bi₂Te₃.", "With spin–orbit coupling a gap in r²SCAN+rVV10 is usually too narrow, so it needn't be nearer the real one than the gap without.", "The ground state's values with spin–orbit coupling are our DFT code's without it, plus the changes that VASP finds in r²SCAN, since our DFT code can't add it with our PAW files that hold 4f electrons in the core."], "caution": "The crystal's structure or ground state is in some doubt; see the notes after the results.", "structure": {"cell": {"a": 7.827, "b": 4.489, "c": 8.511, "beta": 107.63}, "sites": [["K", "1a", 0, 0, 0], ["K", "1e", 0.5, 0.5, 0], ["Dy", "1f", 0, 0.5, 0.5], ["Bi", "1g", 0.5, 0, 0.5], ["Te", "2m", 0.2328, 0, 0.7114], ["Te", "2n", 0.257, 0.5, 0.2861]], "relaxed_in": "r²SCAN+rVV10", "starting_structure": "a calculated one from the Alexandria database"}, "values": {"filled_shells": {"K 3p": {"electrons_per_atom": 6.0, "centre_eV": -13.59, "lower_mark_eV": -13.7, "upper_mark_eV": -13.5}, "Dy 5d": {"electrons_per_atom": 1.8, "centre_eV": null, "lower_mark_eV": null, "upper_mark_eV": -0.8}, "Bi 6s": {"electrons_per_atom": 2.0, "centre_eV": -10.21, "lower_mark_eV": -12.0, "upper_mark_eV": -3.9}, "Bi 6p": {"electrons_per_atom": 2.5, "centre_eV": null, "lower_mark_eV": null, "upper_mark_eV": -1.7}, "Te 5s": {"electrons_per_atom": 1.8, "centre_eV": -9.88, "lower_mark_eV": -10.9, "upper_mark_eV": -8.4}, "Te 5p": {"electrons_per_atom": 4.8, "centre_eV": -1.39, "lower_mark_eV": -3.0, "upper_mark_eV": -0.3}}, "shares_within_0.3_eV_of_the_valence_band_top_percent": {"Te 5p": 88, "Bi 6s": 5, "Dy 5d": 3, "Bi 6p": 1, "the rest": 2}, "shares_within_0.3_eV_of_the_conduction_band_bottom_percent": {"Bi 6p": 55, "Te 5p": 19, "Te 5s": 10, "Dy 5d": 4, "the rest": 13}, "shares_of_the_highest_filled_state_percent": {"Te 5p": 96, "Bi 6p": 2, "the rest": 1}, "shares_of_the_lowest_empty_state_percent": {"Bi 6p": 58, "Te 5s": 12, "Te 5p": 9, "Dy 5d": 3, "the rest": 17}}, "ground_state": {"method": "r²SCAN+rVV10", "program": "our DFT code", "energy_above_hull_meV_per_atom": 4, "magnetic_order_without_4f_moments": "none"}, "notes_on_the_results": {"notes": ["Part of Dy 5d lies far down, among the s bands, which pull its lower mark down to −8.8 eV, and can pull its centre too, which comes out at −2.19 eV, so neither is given as a value.", "Part of Bi 6p lies far down, among the s bands, which pull its lower mark down to −8.5 eV, and can pull its centre too, which comes out at −3.20 eV, so neither is given as a value.", "The highest energy at which K 3p holds most of the states is −13.47 eV, and the next band begins 1.35 eV above that.", "The remaining notes are on the crystal's structure and ground state.", "The ground state's band edges weren't searched for again with spin–orbit coupling, so its gap with that may be too wide."]}, "run_times": {"this_property": ["Our DFT code, r²SCAN+rVV10 single point with density of states (8 atoms, 72 k-points, 728-point k-mesh for the density of states): 31 s on 16 vCPUs (Intel Xeon)."]}}